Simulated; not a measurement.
{"formula": "Ga2S3", "space_group": "Cc", "property": "point defect", "of": {"defect": "S on Ga's site", "site": ["Ga", "4a", 0, 0.0663, 0]}, "method": {"name": "r²SCAN supercell at one k-point, searched from several starting structures in PBEsol, corrected for its size, and set against HSE06's band edges", "program": "VASP 6.6.1, with our DFT code for the band edges and the permittivity, and pydefect 0.10.1 for the correction", "known_error": "This sort of defect wasn't checked systematically, but donors' levels deeper than 0.1 eV were 0.4 eV from measured ones on average, and anion vacancies' 0.6 eV, and localised holes were up to 0.8 eV too deep; formation energies were 0.5 eV off for Schottky and Frenkel pairs, nearly all in halides, and a like calculation of neutral oxygen vacancies was 0.8 eV off."}, "notes": ["The remaining notes are on the crystal's structure and ground state.", "The gap in r²SCAN is typically 20 to 30% too narrow, by our tests."], "caution": "Some of these results are doubtful; see the notes after them.", "structure": {"cell": {"a": 11.254, "b": 6.459, "c": 7.059, "beta": 121.07}, "sites": [["Ga", "4a", 0, 0.0663, 0], ["Ga", "4a", 0.159, 0.4024, 0.4902], ["S", "4a", 0.0304, 0.4128, 0.1076], ["S", "4a", 0.202, 0.0894, 0.6343], ["S", "4a", 0.3631, 0.4129, 0.117]], "relaxed_in": "r²SCAN", "starting_structure": "a measured one from the Crystallography Open Database"}, "values": {"host_band_gap_eV": 2.94, "stable_charges": [2, 1, 0, -1, -3], "further_charges_may_be_stable": true, "transition_levels": [{"charges": "+2/+1", "above_valence_band_eV": null, "below_conduction_band_eV": null}, {"charges": "+1/0", "above_valence_band_eV": null, "below_conduction_band_eV": null}, {"charges": "0/-1", "above_valence_band_eV": 1.01, "below_conduction_band_eV": 1.94, "kind": "hole localised at the defect"}, {"charges": "-1/-3", "above_valence_band_eV": 2.08, "below_conduction_band_eV": 0.86}], "formation_energy_with_fermi_level_at_valence_band_top_eV": {"+3": 1.6, "+2": 1.55, "+1": null, "0": 1.99, "-1": 2.99, "-2": 5.14, "-3": 7.15}, "formation_energy_with_fermi_level_in_mid_gap_eV": 1.52, "growth_for_these_energies": {"favours_the_defect": "most", "chemical_potentials_from_elements_at_0_K_eV": {"S": 0.0, "Ga": -2.03}, "in_equilibrium_with": ["elemental S"]}, "opposite_growth": {"chemical_potentials_from_elements_at_0_K_eV": {"S": -0.95, "Ga": -0.6}, "in_equilibrium_with": ["solid GaS from the Materials Project"], "adds_to_formation_energy_eV": 2.39}, "unpaired_electrons": {"+2": 1, "+1": 0, "0": 1, "-1": 0, "-3": 0}, "capture_of_a_carrier": {"charge_before": 0, "captures": "electron", "zero_phonon_line_eV": 1.94, "relaxation_energy_eV": 0.58, "mean_phonon_energy_meV": 31, "huang_rhys_factor": 18.7, "classical_barrier_to_nonradiative_capture_eV": 0.8, "emission_peak_if_radiative_eV": 1.36, "emission_width_at_300_K_eV": 0.43}}, "ground_state": {"method": "r²SCAN", "program": "our DFT code", "energy_above_hull_meV_per_atom": 0, "magnetic_order": "none"}, "notes_on_the_results": {"notes": ["Charges from +3 to −3 were calculated, in a supercell of 50 atoms whose images lie 9.7 Å apart. There, at one mean-value k-point, away from Γ, VASP relaxed 27 defect structures with PBEsol, and then, with r²SCAN, the best at each charge that the defect held. A relaxation stops, often at its first step in the second functional, once it is predicted to gain under 4 meV more in the first or 8 meV in the second, and that gain is counted. One that runs out of steps may have up to 50 meV left. The size correction (after Kumagai and Oba) uses a static permittivity of 7.8 to 11.7 by axis. Of two sites it is on the one that is lowest at a charge of +3, by 0.79 eV in PBEsol. Its other charges were started only there, and on another site its levels may differ.", "Aligned by the mean electrostatic potential, HSE06's valence-band top lies 0.42 eV below r²SCAN's, and its conduction-band bottom 0.20 eV above r²SCAN's, whose gap is 2.33 eV with the supercell's settings. Unless it is said below, a deep level stays put while those edges move, so its depth changes by that edge's shift.", "The level (+1/0) isn't settled, since if the localised hole comes out too deep, it comes out too near the valence band. The crossing (+1/−1) doesn't depend on that, and lies 0.70 eV above the valence-band top. At the level (0/−1) the hole is localised on and around one S (one with 2 Ga neighbours). Its energy is taken from the orbital that it empties, in the distorted cell with that orbital filled, since r²SCAN would spread it out, and moves with the valence-band top from r²SCAN to HSE06. The level (−1/−3) takes more than one electron at once, but there the charge −2 lies 0.07 eV higher, so near that a negative U isn't shown. It isn't clear whether one of its orbitals shifts with a band edge from r²SCAN to HSE06, which leaves its level (+2/+1) unsettled.", "At a charge of +2, with one unpaired electron and 70% of the atoms' spin on two S, it has 2 S at 2.02 to 2.06 Å, where Ga had 4 S at 2.20 to 2.33 Å, and lies 0.3 Å off the site, and one S atom has moved 1.0 Å away from the defect's site. At a charge of +1, it has 2 S at 1.98 to 2.15 Å, where Ga had 4 S at 2.20 to 2.33 Å, and lies 0.4 Å off the site. At a charge of −1, it has 2 S at 2.00 to 2.41 Å, where Ga had 4 S at 2.20 to 2.33 Å, and lies 0.9 Å off the site. At a charge of −3, it has 1 S at 2.03 Å and 1 Ga at 2.26 Å, where Ga had 4 S at 2.20 to 2.33 Å, and lies 1.5 Å off the site, and one Ga atom has moved 1.0 Å towards the defect's site. At a charge of 0 the defect has the localised hole. 33% of its orbital is on one S, with 47% in all on three more S nearby. The first S's 2 bonds to Ga, of 2.25 Å, lengthen by between 0.01 and 0.04 Å. Another bond of 2.41 Å, between two S, shortens by 0.26 Å.", "At a charge of 0 the defect can capture an electron from the conduction-band bottom, which frees 1.94 eV. The atoms then move, by 4.1 amu^½ Å in mass-weighted distance, and give 0.58 eV to phonons, so the emission peaks at 1.36 eV. Of that relaxation, 0.12 eV is the correction for the cell's size, mostly for the ions' polarisation beyond it. The motion and its forces are only those within the cell. By the forces that set off that motion, the phonons' mean energy is 31 meV, and so the Huang–Rhys factor is 19. That makes the band 0.31 eV wide at half its height in the cold, and 0.43 eV at 300 K. The two states' parabolas cross 0.80 eV up, which is the classical barrier to capture without light. Any error in HSE06's gap passes into these energies. Stiff modes rule the phonons' mean energy, so the Huang–Rhys factor is a lower bound. In our tests in GaN, this method's emission peaks were 0.15 to 0.9 eV too low.", "These numbers aren't settled, and are only for information. With the Fermi level at the valence-band top, the formation energy came out at 1.60 eV at a charge of +1. Counted from the valence-band top, the runs put the level (+2/+1) at 0.05 eV and the level (+1/0) at 0.39 eV.", "With the Fermi level less than 0.56 eV below the conduction-band bottom its energy is below zero, so it would form until it had pushed the Fermi level back.", "At a charge of +3, where it isn't stable, the last carriers may be the band's own, which only so small a cell holds near the defect. The size correction reaches 1.5 eV, so the energy at a charge of −3 is less sure. Only the nearest neighbours are listed, so longer bonds may be left out. HSE06 often makes so wide a gap too narrow, by a few tenths of an eV or, in the widest, by over 2 eV, so levels may lie further from one edge or both than is given, and one just inside the true gap may be missed. The edges' error also passes into the formation energies of charged states, and of those with a shallow or localised carrier."]}, "run_times": {"this_property": ["Our DFT code, r²SCAN single point (10 atoms, 48 k-points): 10 s on 4 vCPUs (AMD EPYC).", "Our DFT code, HSE06 single point with band energies (10 atoms, 48 k-points, bands at 3 k-points): 65 s on 16 vCPUs (AMD EPYC).", "Our DFT code, r²SCAN single point with band energies (10 atoms, 100 k-points, bands at 4 k-points): 10 s on 4 vCPUs (AMD EPYC).", "Our DFT code, r²SCAN DFPT Γ-point phonons, permittivity and Born charges with their ground state (10 atoms, 72 k-points, further k-points of its own for the field's response): 42 s on 16 vCPUs (AMD EPYC).", "pydefect, finite-size charge corrections, 35 runs: 2 to 4 s each on 4 vCPUs, summing to 87 s.", "Its runs, timed or not, include those on the perfect crystal, and any on an element, but not those behind its hull of competing phases."]}}